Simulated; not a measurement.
{"formula": "Cs2SmYS4", "space_group": "P2/m", "property": "effective masses", "method": {"name": "r²SCAN+rVV10 without spin–orbit coupling or phonons, as the bare bands' conductivity masses, averaged over each edge's carriers at 300 K", "program": "Our DFT code and BoltzTraP2 26.3.1", "known_error": "We have no test with 4f electrons in the core, and in our tests against HSE06 with spin–orbit coupling, r²SCAN's mean masses were 8% off for the electrons of 12 semiconductors and 13% off for the holes of nine, which were mostly too light."}, "notes": ["A carrier's mass is the harmonic mean over directions.", "The distance to the next band is the least at one k-point, among the states within 0.1 eV of the edge.", "Real 4f levels, which are left out, can lie within the gap, and then take the place of a band edge.", "Spin–orbit coupling splits a degenerate valence top, and can make the holes' density-of-states mass lighter.", "Coordinates of k are in the reciprocal axes of the conventional cell.", "The remaining notes are on the crystal's structure and ground state.", "Sm is calculated as trivalent, with its 4f electrons held in the core, so their moment and levels are left out. Its PAW file is pslibrary's, regenerated with an added f projector that was set by agreement with VASP.", "Sm's empty 4f level may really lie below the conduction band, and narrow the gap.", "The gap in r²SCAN+rVV10 is usually too narrow, unless a real 4f level lies inside it."], "values": {"electron_mass_mₑ": 0.51, "electron_masses_by_direction_mₑ": {"along b": 0.47, "at 4° from a": 0.48, "at 4° from the normal to the ab plane": 0.59}, "electron_density_of_states_mass_mₑ": 1.1, "effective_density_of_conduction_states_at_300_K_per_cm3": 2.8e+19, "conduction_bottom_at": "zone-boundary point k = (0.5, 0.5, −0.5)", "distance_to_the_next_conduction_band_eV": 0.01, "hole_mass_mₑ": 0.99, "hole_masses_by_direction_mₑ": {"along b": 0.71, "along a": 0.72, "normal to the ab plane": 4.3}, "hole_density_of_states_mass_mₑ": 1.9, "effective_density_of_valence_states_at_300_K_per_cm3": 6.7e+19, "valence_top_at": "Γ", "distance_to_the_next_valence_band_eV": 0.0}, "structure": {"cell": {"a": 7.109, "b": 4.104, "c": 8.377, "beta": 106.42}, "sites": [["Cs", "1a", 0, 0, 0], ["Cs", "1e", 0.5, 0.5, 0], ["Sm", "1f", 0, 0.5, 0.5], ["Y", "1g", 0.5, 0, 0.5], ["S", "2m", 0.233, 0, 0.6856], ["S", "2n", 0.2765, 0.5, 0.3161]], "relaxed_in": "r²SCAN+rVV10", "starting_structure": "a calculated one from the Alexandria database"}, "ground_state": {"method": "r²SCAN+rVV10", "program": "our DFT code", "energy_above_hull_meV_per_atom": 5, "magnetic_order_without_4f_moments": "none"}, "notes_on_the_results": {"notes": ["The conduction band comes within 0.02 eV of its bottom at Γ too.", "Two bands meet at the valence top, to within 5 meV."]}, "run_times": {"this_property": ["Our DFT code, r²SCAN+rVV10 single point with band energies (8 atoms, 36 k-points, bands at 64 k-points): 11 s on 4 vCPUs (Intel Xeon).", "Our DFT code, r²SCAN+rVV10 single point with band energies, 5 runs (8 atoms, 36 k-points): from 7 s (bands at 128 k-points) to 14 s (bands at 283 k-points) on 16 vCPUs (Intel Xeon), summing to 49 s.", "BoltzTraP2, band interpolation and Boltzmann transport (8 atoms, 6 bands, 697 irreducible k-points): 23 s on 4 vCPUs (AMD EPYC).", "Together these used 15 vCPU-minutes."]}}